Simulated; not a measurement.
{"formula": "Ba2Sr2Pd3", "space_group": "C2/m", "property": "electric field gradients and quadrupole couplings", "method": {"name": "r²SCAN", "program": "our DFT code", "known_error": "In our tests on 74 crystals, none a known magnet or with a U, 83 quadrupole couplings lay typically 10% from the measured ones, but small ones can be far off, and in four salts with nearly degenerate d orbitals Fe's Mössbauer splittings were mostly 1.6 to 3 times too large."}, "notes": ["The gradients are for atoms at rest. Vzz is the tensor's principal value of largest size. A coupling is the size of eQVzz/h, for the isotope's tabulated quadrupole moment Q (Stone, IAEA, INDC(NDS)-0833, 2021). A site's number counts its element's sites in the structure's order.", "The gradients are those of the magnetic state, whose order, uneven filling of the orbitals or slight distortion can give a site a gradient or an asymmetry that the structure's symmetry forbids. Where it makes a site's atoms differ, the largest is given. An NQR line leaves out the hyperfine field of that order, which would split it."], "caution": "Some of these results are doubtful; see the notes after them.", "structure": {"cell": {"a": 15.762, "b": 4.739, "c": 6.302, "beta": 95.85}, "sites": [["Ba", "4i", 0.3603, 0, 0.8842], ["Sr", "4i", 0.1124, 0, 0.6128], ["Pd", "2a", 0, 0, 0], ["Pd", "4i", 0.2666, 0, 0.3638]], "relaxed_in": "r²SCAN", "starting_structure": "a calculated one from the Alexandria database"}, "values": {"sites": {"Ba": {"Vzz_1e21_V_per_m2": 3.03, "asymmetry": 0.86, "Vzz_axis": "towards a neighbouring Pd", "isotope": "137Ba", "quadrupole_coupling_size_MHz": 17.3, "highest_NQR_line_MHz": 9.66}, "Sr": {"Vzz_1e21_V_per_m2": 6.0, "asymmetry": 0.85, "isotope": "87Sr", "quadrupole_coupling_size_MHz": 44.3, "highest_NQR_line_MHz": 6.92}, "Pd1": {"Vzz_1e21_V_per_m2": -6.41, "asymmetry": 0.53, "isotope": "105Pd", "quadrupole_coupling_size_MHz": 102, "highest_NQR_line_MHz": 29.2}, "Pd2": {"Vzz_1e21_V_per_m2": 6.15, "asymmetry": 0.05, "isotope": "105Pd", "quadrupole_coupling_size_MHz": 98.1, "highest_NQR_line_MHz": 29.4}}}, "ground_state": {"method": "r²SCAN", "program": "our DFT code", "energy_above_hull_meV_per_atom": 78, "magnetic_order": "ferromagnetic", "kind_of_order_is_decided_in_this_method": false}, "notes_on_the_results": {"notes": ["The gradient at Pd1 and Pd2 is what is left of large parts that cancel. In our repeats of gradients over 0.3 × 10²¹ V/m² that passed our other checks, our DFT code's and VASP's sizes differed by over a quarter at 3 of 36 sites of Pd and 12 of 55 of Pt.", "At Sr, Pd1 and Pd2, a coarser mesh of k-points may change the gradient by up to a quarter, or by 0.04 × 10²¹ V/m² where it is small.", "Where the asymmetry is near 1, Vzz's sign and axis say little.", "The remaining notes are on the crystal's structure and ground state.", "The magnetic order is undecided, since no order with opposed spins was tried. DFT often gives a metal weak moments that the real one lacks, so this one's may not be real."]}, "run_times": {"this_property": ["Our DFT code, r²SCAN single point with electric field gradients, 2 runs (7 atoms, spin-polarised): 91 s (800 k-points) and 2.5 min (1,728 k-points) on 16 vCPUs (AMD EPYC)."]}}